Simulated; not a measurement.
{"formula": "SrO", "space_group": "P6_3/mmc", "property": "spin–orbit splittings at the band edges", "method": {"name": "r²SCAN with spin–orbit coupling", "program": "dft", "known_error": "In our tests on 11 semiconductors with no atom heavier than tellurium, r²SCAN's split-off energies were typically 5% under the measured ones (in Carrier and Wei, arXiv:cond-mat/0403409), while its gaps are usually too narrow, and its spin splittings have had only one test against measurement (Sakano et al., arXiv:1205.3005)."}, "notes": ["The bands, and so the gap, were made self-consistent with spin–orbit coupling, with no atom moved.", "The crystal has an inversion, which with time reversal keeps every level twofold, so no band's spins are split.", "The remaining notes are on the crystal's structure and ground state.", "The gap in r²SCAN is typically 20 to 30% too narrow, by our tests."], "structure": {"cell": {"a": 4.27, "c": 5.145}, "sites": [["Sr", "2c", "1/3", "2/3", 0.25], ["O", "2d", "1/3", "2/3", 0.75]], "relaxed_in": "r²SCAN", "starting_structure": "a calculated one from the Open Quantum Materials Database"}, "values": {"r²SCAN_gap_without_the_coupling_eV": 3.03, "r²SCAN_gap_with_the_coupling_eV": 3.03, "valence_top_at": "Γ", "conduction_bottom_at": "Γ", "valence_spin_splitting_meV": 0, "valence_spin_splitting_coefficient_α_eV_Å": 0, "conduction_spin_splitting_meV": 0, "conduction_spin_splitting_coefficient_α_eV_Å": 0}, "measured": ["Measured on SrO (Fm-3m): band gap 5.8 eV.", "Measured on SrO (Fm-3m): band gap 5.7 eV.", "Measured on SrO (phase not stated): band gap 5.7 eV (indirect, approximate)."], "ground_state": {"method": "r²SCAN", "program": "dft", "energy_above_hull_meV_per_atom": 86, "magnetic_order": "none"}, "notes_on_the_results": {"notes": ["Without the coupling, neither edge is a threefold level that lies clear of the other bands, so no split-off energy is given.", "The remaining notes are on the crystal's structure and ground state.", "The crystal lies 86 meV per atom above another structure of this formula, a measured one (COD 7200689) in space group Fm-3m."]}, "run_times": {"this_property": ["r²SCAN+SOC single point with band energies (4 atoms, 135 k-points, with a search for the band edges over many further k-points): 8 s on 4 vCPUs (AMD EPYC)."]}}